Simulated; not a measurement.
{"formula": "SrMgNiZn2", "space_group": "Imm2", "property": "electric field gradients and quadrupole couplings", "method": {"name": "r²SCAN", "program": "our DFT code", "known_error": "In our tests on 74 crystals, 83 quadrupole couplings of various elements lay typically 10% from the measured ones, and within 25% four times in five, though small ones can be far off."}, "notes": ["The gradients are for atoms at rest. Vzz is the tensor's principal value of largest size. A coupling is the size of eQVzz/h, for the isotope's tabulated quadrupole moment Q (Stone, IAEA, INDC(NDS)-0833, 2021). A site's number counts its element's sites in the structure's order.", "The gradient at Ni is less sure than the known error says. In our repeats of gradients over 0.3 × 10²¹ V/m² that passed our other checks, our DFT code's and VASP's sizes differed by over a quarter at 17 of 48 sites of Ni and 12 of 44 of Ir, against 4% of all others."], "caution": "Some of these results are doubtful; see the notes after them.", "values": {"sites": {"Sr": {"Vzz_1e21_V_per_m2": 4.35, "asymmetry": 0.45, "isotope": "87Sr", "quadrupole_coupling_size_MHz": 32.0, "highest_NQR_line_MHz": 5.25}, "Mg": {"Vzz_1e21_V_per_m2": -0.59, "asymmetry": 0.83, "isotope": "25Mg", "quadrupole_coupling_size_MHz": 2.83, "highest_NQR_line_MHz": 0.77}, "Ni": {"Vzz_1e21_V_per_m2": 0.76, "asymmetry": 0.09, "isotope": "61Ni", "quadrupole_coupling_size_MHz": 2.99, "highest_NQR_line_MHz": 1.5}, "Zn1": {"Vzz_1e21_V_per_m2": -4.9, "asymmetry": 0.08, "Vzz_axis": "along c (towards a neighbouring Ni)", "isotope": "67Zn", "quadrupole_coupling_size_MHz": 14.4, "highest_NQR_line_MHz": 4.33}, "Zn2": {"Vzz_1e21_V_per_m2": -2.67, "asymmetry": 0.82, "Vzz_axis": "along b", "isotope": "67Zn", "quadrupole_coupling_size_MHz": 7.87, "highest_NQR_line_MHz": 2.14}}}, "structure": {"cell": {"a": 4.245, "b": 4.238, "c": 11.28}, "sites": [["Sr", "2a", 0, 0, 0], ["Mg", "2b", 0, 0.5, 0.2393], ["Ni", "2a", 0, 0, 0.6091], ["Zn", "2a", 0, 0, 0.3947], ["Zn", "2b", 0, 0.5, 0.7318]], "relaxed_in": "r²SCAN", "starting_structure": "a calculated one from the Alexandria database"}, "ground_state": {"method": "r²SCAN", "program": "our DFT code", "energy_above_hull_meV_per_atom": 106, "magnetic_order": "none"}, "notes_on_the_results": {"notes": ["At Sr, Mg and Ni, a coarser mesh of k-points may change the gradient by up to a quarter, or by 0.04 × 10²¹ V/m² where it is small.", "Where the asymmetry is near 1, Vzz's sign and axis say little."]}, "run_times": {"this_property": ["Our DFT code, r²SCAN single point with electric field gradients (5 atoms, 3,840 k-points): 22 s on 16 vCPUs (AMD EPYC).", "Our DFT code, r²SCAN single point with electric field gradients (5 atoms, 1,944 k-points): 87 s on 4 vCPUs (Intel Xeon).", "Together these used 12 vCPU-minutes."]}}